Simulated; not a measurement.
{"formula": "CrPt3", "space_group": "Pm-3m", "property": "relaxed structure and ground state", "method": {"name": "PBEsol", "program": "dft", "in_general": "The crystal is relaxed with density functional theory in a plane-wave PAW code, using PBEsol, a GGA functional, with spin. DFT starts from a learned potential's guess (PET-MAD or PET-OMat) where that lies near the starting structure, and from the starting structure too where the guess goes far. A few collinear magnetic orders are tried wherever a moment survives, and the relaxation keeps the starting symmetry unless such an order lowers it. All this is at 0 K, for perfectly ordered crystals, without zero-point energy, spin–orbit coupling, a Hubbard U or long-range dispersion forces."}, "values": {"volume_Å3_per_atom": 14.4, "density_g_per_cm3": 18.37, "formation_energy_eV_per_atom": -0.233, "band_gap_eV": 0.0, "magnetic_order": "ferromagnetic", "net_spin_moment_μB_per_formula_unit": 2.64, "largest_atomic_spin_moment_μB": 2.62}, "structure": {"cell": {"a": 3.862}, "sites": [["Cr", "1a", 0, 0, 0], ["Pt", "3c", 0, 0.5, 0.5]], "relaxed_in": "PBEsol", "starting_structure": "a measured one from the Crystallography Open Database", "before_relaxation": {"space_group": "Pm-3m", "cell": {"a": 3.873}, "sites": [["Cr", "1a", 0, 0, 0], ["Pt", "3c", 0, 0.5, 0.5]]}}, "measured": ["Measured at an unlisted temperature: a = 3.873 Å (Bronger and Klemm, Zeitschrift für anorganische und allgemeine Chemie 319, 58, 1962; COD 1524103). The relaxed volume is 0.8% smaller."], "notes_on_the_results": {"notes": ["Relaxed CrPt₃: space group Pm-3m, 4 atoms in the primitive cell, 14.40 Å³ per atom, 18.37 g/cm³", "Neighbours: Cr has 12 Pt at 2.73 Å [cuboctahedron]. Pt has 4 Cr at 2.73 Å and 8 Pt at 2.73 Å [cuboctahedron]. The shortest Cr–Cr distance is 3.86 Å.", "Formation energy: −0.233 eV per atom, from bcc Cr (space group Im-3m) and fcc Pt (space group Fm-3m).", "Magnetism: ferromagnetic, with a net moment of 2.64 μB per formula unit (μ₀M = 0.533 T). The moments within atomic spheres, whose radii are about 0.4 of each atom's shortest bond and so grow with it, are Cr 2.62 μB.", "This is the lowest state found from six collinear starts. On the structure relaxed from parallel spins, rougher runs with fewer k-points give the states these energies in meV per Cr, by the share of Cr–Cr pairs that are opposed: parallel, 0; all at 3.86 Å, +44; 1/6 at 3.86 Å, +44; 1/3 at 3.86 Å, +157. With each relaxed and with the full k-points, the best other state of short period lies 69 meV per Cr higher. An order that turns over less often, as with two layers up and two down, or unevenly, as with one spin in four, lies closer to parallel spins, at +39 meV per Cr with the full k-points, but isn't counted as the best other state. The list leaves out further states, from +175 up.", "Band gap (PBEsol): none, so it is a metal. The density of states at the Fermi level, averaged over about 0.1 eV, is 1.25 per eV per atom. Its spin polarisation is 58%, in favour of the majority spin."]}, "run_times": {"this_calculation": ["PBEsol single point, 12 runs: from 5 s (4 atoms, 864 k-points, spin-polarised, light settings) to 1.8 min (16 atoms, 392 k-points, spin-polarised) on 4 vCPUs (Intel Xeon), summing to 4.5 min.", "PBEsol relaxation, 3 runs (spin-polarised): from 11 s (8 atoms, 9×9×9 k-mesh, 5 steps) to 19 s (4 atoms, 686 k-points, 5 steps) on 4 vCPUs (Intel Xeon), summing to 42 s.", "PBEsol relaxation (16 atoms, 196 k-points, spin-polarised, 5 steps): 11 s on 16 vCPUs (AMD EPYC).", "PBEsol single point (8 atoms, 9×9×9 k-mesh, spin-polarised): 6 s on 16 vCPUs (AMD EPYC).", "PBEsol relaxation (8 atoms, 9×9×9 k-mesh, spin-polarised, 4 steps): 19 s on 16 vCPUs (AMD EPYC).", "PBEsol single point with band energies (4 atoms, 3,456 k-points, bands at 140 k-points, spin-polarised): 12 s on 4 vCPUs (Intel Xeon).", "Together these used 31 vCPU-minutes."]}}